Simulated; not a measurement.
{"material": "amorphous Co₇₄Zr₁₄Fe₁₂", "nominal_atomic_percent": {"Co": 74.0, "Fe": 12.0, "Zr": 14.0}, "how_its_cells_were_made": "The learned potential PET-OMat-S 1.0 cooled 4 melts of about 100 atoms (starting temperature 1800 to 2000 K) at 14 to 15 K/ps, with its pressure corrected to DFT's, to 45% of their starting temperature, and then to 300 K in a few ps. VASP, in r²SCAN at one k-point, with collinear spin from a ferromagnetic start, then relaxed each glass's atoms and volume at 0 K. So fast a quench leaves more disorder than a real glass has, and the composition may really crystallise or unmix.", "cell": "Number 4 of 4. One cell's values scatter about the glass's.", "atoms_in_the_cell": {"Co": 74, "Fe": 12, "Zr": 14}, "structure": {"method": "A learned potential's quench, relaxed in r²SCAN by VASP.", "cubic_cell_side_angstrom": 10.797, "positions_angstrom": {"Co": [[6.97, 3.64, 5.61], [10.75, 1.94, 1.2], [6.14, 9.53, 0.5], [6.17, 1.18, 2.19], [10.7, 3.98, 8.44], [0.22, 6.51, 9.9], [3.13, 1.01, 5.28], [4.57, 3.33, 9.02], [9.88, 7.63, 7.78], [0.67, 6.47, 3.13], [9.36, 5.17, 3.56], [6.46, 4.37, 7.87], [9.22, 1.09, 6.0], [3.65, 5.13, 7.75], [5.35, 2.28, 0.15], [1.47, 8.42, 8.63], [7.68, 10.13, 5.42], [6.6, 7.78, 2.12], [5.3, 2.21, 4.44], [2.47, 7.96, 2.53], [7.01, 6.05, 4.02], [2.44, 10.1, 1.58], [7.1, 3.76, 3.35], [6.34, 8.42, 4.51], [1.42, 10.6, 10.11], [9.82, 9.35, 5.85], [10.63, 1.52, 7.86], [7.21, 6.85, 8.12], [3.55, 9.51, 9.91], [8.04, 7.84, 6.15], [3.5, 7.62, 7.46], [10.79, 3.22, 6.18], [5.82, 9.38, 6.86], [8.6, 3.01, 7.45], [5.55, 5.49, 2.02], [5.02, 4.64, 4.23], [1.8, 8.32, 0.15], [10.45, 8.88, 10.15], [4.6, 7.02, 3.64], [0.68, 4.06, 2.42], [6.21, 4.55, 10.68], [0.77, 4.94, 4.82], [1.22, 0.86, 3.13], [7.8, 5.74, 1.71], [9.83, 0.34, 10.29], [6.69, 6.95, 10.61], [5.36, 10.71, 4.84], [4.73, 3.62, 6.34], [5.26, 8.32, 8.94], [9.62, 10.66, 3.86], [6.86, 1.41, 6.49], [4.61, 1.46, 6.95], [2.1, 4.41, 9.55], [1.26, 8.77, 6.27], [5.18, 5.94, 9.17], [8.59, 9.53, 1.14], [4.38, 0.27, 0.71], [0.08, 7.96, 1.52], [8.79, 0.89, 1.99], [2.84, 6.67, 9.51], [7.5, 1.34, 4.15], [10.55, 7.14, 5.28], [0.04, 10.3, 1.55], [7.21, 10.04, 2.95], [4.07, 8.56, 5.36], [0.14, 4.02, 0.01], [7.09, 2.67, 9.3], [3.83, 0.94, 2.93], [2.16, 7.26, 4.76], [3.22, 1.36, 9.46], [9.36, 2.52, 9.78], [0.56, 9.05, 3.75], [0.98, 2.06, 9.73], [3.91, 4.77, 0.29]], "Fe": [[2.66, 9.92, 4.15], [1.75, 5.85, 0.84], [8.36, 0.78, 8.29], [8.86, 7.43, 0.34], [10.59, 10.03, 7.95], [10.07, 5.65, 1.36], [4.89, 3.26, 2.26], [4.8, 9.48, 2.77], [0.76, 0.57, 5.58], [7.49, 0.7, 0.03], [3.18, 5.37, 5.48], [3.04, 5.39, 2.78]], "Zr": [[8.87, 5.33, 6.23], [2.22, 2.82, 7.35], [5.62, 0.34, 8.96], [7.98, 9.08, 9.06], [1.15, 6.04, 7.32], [8.91, 7.89, 3.43], [4.29, 7.47, 0.77], [8.63, 5.24, 9.48], [9.87, 2.58, 3.91], [8.17, 3.23, 1.16], [5.64, 6.42, 6.25], [2.52, 3.06, 4.17], [2.94, 10.33, 7.44], [2.54, 2.59, 0.97]]}}, "density": {"method": "The volume that VASP's r²SCAN gave after the learned potential's quench.", "known_error": "Against 31 measured amorphous metals it was 3% high on average, and its root-mean-square error in a change was 9%.", "g_per_cm3": 8.32}}